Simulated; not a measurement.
{"formula": "YSc2RhIn3Ge2", "space_group": "Amm2", "property": "orbital make-up of the electronic states", "method": {"name": "r²SCAN, with Löwdin's projections of the states", "program": "our DFT code", "known_error": "In our tests on 61 crystals, our DFT code and VASP agreed within 0.05 eV on a centre and 1 point on a share nine times in ten, but another choice of orbitals often changes a share by 10 to 60% of itself, and typically moves a centre by 0.1 eV, or by 0.3 for an early metal's d and 0.7 for a metal's p."}, "notes": ["Our DFT code projects the states on free atoms' orbitals, made orthogonal by Löwdin's method, and our own script averages over energy, so counts and shares are approximate.", "A shell's centre is the mean energy of the middle 80% of its filled states, over all its element's atoms, and its marks are the means around their 10% and 90% points. Its count includes its share of the bonds, so a formally empty shell has one too.", "Energies are from the Fermi level, and states are counted down to −12 eV, or −17 for Y 4d, Sc 3d, In 5s, In 5p, Ge 4s and Ge 4p. A shell may have gaps between its marks, so its centre is a mean and needn't be a level. Weight in a distant band can pull a mark far out, and the centre too.", "Densities of states are of both spins, and are converged to about 5%, except beside narrow peaks and in dips. Those at the Fermi level are averaged over about 0.1 eV, so beside a steep edge they take in its tail.", "The rest of the states lies in shells that aren't named, such as most elements' outer s, or in no orbital, as between the atoms. Most metals' empty p shells aren't projected on, so their neighbours' counts and shares take in part of that weight.", "The d shells of Y and Sc are wide enough to take in part of the neighbours' states, so their weight in the filled states and at the Fermi level can be too high.", "These states are calculated without spin–orbit coupling, which would split In 5p."], "values": {"filled_shells": {"Y 4d": {"electrons_per_atom": 2.2, "centre_eV": -2.78, "lower_mark_eV": -7.6, "upper_mark_eV": -0.5}, "Sc 3d": {"electrons_per_atom": 1.8, "centre_eV": -2.1, "lower_mark_eV": -5.9, "upper_mark_eV": -0.3}, "Rh 4d": {"electrons_per_atom": 8.4, "centre_eV": -2.85, "lower_mark_eV": -4.2, "upper_mark_eV": -1.8}, "In 5s": {"electrons_per_atom": 1.0, "centre_eV": -6.75, "lower_mark_eV": -10.1, "upper_mark_eV": -2.7}, "In 5p": {"electrons_per_atom": 2.2, "centre_eV": -3.79, "lower_mark_eV": -8.8, "upper_mark_eV": -1.1}, "Ge 4s": {"electrons_per_atom": 1.3, "centre_eV": -9.28, "lower_mark_eV": -10.7, "upper_mark_eV": -4.8}, "Ge 4p": {"electrons_per_atom": 3.2, "centre_eV": -3.28, "lower_mark_eV": -6.6, "upper_mark_eV": -1.5}}, "states_at_the_fermi_level_per_eV_per_atom": 0.29, "mean_states_per_eV_per_atom_in_ranges_from_the_fermi_level": {"−1.5 to 0 eV": 0.36, "−0.3 to 0 eV": 0.27, "0 to 0.3 eV": 0.44, "0 to 1.5 eV": 0.69}, "shares_at_the_fermi_level_percent": {"Sc 3d": 47, "Y 4d": 17, "In 5p": 16, "Rh 4d": 8, "Ge 4p": 5, "In 5s": 1, "Ge 4s": 1, "the rest": 5}, "states_at_the_fermi_level_per_eV_per_atom_of_its_element": {"Y 4d": 0.44, "Sc 3d": 0.62, "Rh 4d": 0.21, "In 5s": 0.011, "In 5p": 0.14, "Ge 4s": 0.014, "Ge 4p": 0.066}}, "structure": {"cell": {"a": 4.192, "b": 12.397, "c": 7.106}, "sites": [["Y", "2a", 0, 0, 0], ["Sc", "4d", 0, 0.2023, 0.3918], ["Rh", "2a", 0, 0, 0.582], ["In", "2b", 0.5, 0, 0.3436], ["In", "4e", 0.5, 0.1241, 0.7121], ["Ge", "4e", 0.5, 0.1702, 0.0919]], "relaxed_in": "r²SCAN", "starting_structure": "a calculated one from the Open Quantum Materials Database"}, "ground_state": {"method": "r²SCAN", "program": "our DFT code", "energy_above_hull_meV_per_atom": 51, "magnetic_order": "none"}, "notes_on_the_results": {"notes": ["Within 1.5 eV of the Fermi level the density of states, per eV and atom and averaged over about 0.1 eV, is highest (1.25) at +0.95 eV. Within 1.5 eV of the Fermi level it is lowest (0.21) at −0.60 eV."]}, "run_times": {"this_property": ["Our DFT code, r²SCAN single point with density of states (9 atoms, 324 k-points, 1,936-point k-mesh for the density of states): 43 s on 16 vCPUs (AMD EPYC)."]}}